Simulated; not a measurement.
{"title": "H₂O adding across the Si–N back bond (to *NH) of (*N)₂(*NH)Si(OH), with a neighbouring group of the surface as the proton's relay, on β-Si₃N₄(0001) with 6.0 OH and 6.0 NH per nm²", "sort": "addition across a back bond", "process": "chemical etching, by neutral molecules or atoms in a vacuum, with no ions, light or solvent", "equation": "(*N)₂(*NH)Si(OH) + H₂O(g) → (*N)₂Si(OH)₂···*NH₂", "notation": "A star marks an atom that is bound to the rest of the solid, a dot a dangling bond, and (g) one molecule or atom in the gas.", "surface": "β-Si₃N₄(0001) with 6.0 OH and 6.0 NH per nm².", "molecules": ["H₂O, water"], "series": [{"series": "A molecule breaks one of a surface atom's bonds (the proton's relay: a group of the surface; the surface: β-Si₃N₄(0001) with 6.0 OH and 6.0 NH per nm²; the site: 1; the bond: to *NH (a back bond); the atom's end groups: (OH); the atom's bonds to the solid: 3)", "what_changes": "the etchant", "here": "H₂O"}, {"series": "A molecule breaks one of a surface atom's bonds (the etchant: H₂O; the surface: β-Si₃N₄(0001) with 6.0 OH and 6.0 NH per nm²; the site: 1; the bond: to *NH (a back bond); the atom's end groups: (OH); the atom's bonds to the solid: 3)", "what_changes": "the proton's relay", "here": "a group of the surface"}, {"series": "A molecule breaks one of a surface atom's bonds (the etchant: H₂O; the proton's relay: a group of the surface; the surface: β-Si₃N₄(0001) with 6.0 OH and 6.0 NH per nm²; the site: 1; the atom's end groups: (OH); the atom's bonds to the solid: 3; the kind of bond: one to the solid)", "what_changes": "the bond", "here": "to *NH (a back bond)"}, {"series": "A molecule breaks one of a surface atom's bonds (the etchant: H₂O; the proton's relay: a group of the surface; the atom's end groups: (OH); the atom's bonds to the solid: 3; the kind of bond: one to the solid)", "what_changes": "the surface and its site, and where an atom has unlike bonds the one that breaks", "here": "β-Si₃N₄(0001) with 6.0 OH and 6.0 NH per nm²; site 1; (*N)₂(*NH)Si(OH); bond to *NH (a back bond)"}, {"series": "A molecule breaks one of a surface atom's bonds (the etchant: H₂O; the proton's relay: a group of the surface; the surface: β-Si₃N₄(0001) with 6.0 OH and 6.0 NH per nm²; the site: 1; the atom's end groups at first: (OH); the kind of bond: one to the solid; the earlier steps' gas: H₂O)", "what_changes": "the number of earlier steps on that atom, and where an atom has unlike bonds the one that breaks", "here": "0, (*N)₂(*NH)Si(OH), bond to *NH (a back bond)"}], "method": {"slab": "The slab was cut from the bulk crystal, with five atomic planes. Its lowest layers are held at the bulk's places, and their cut bonds are capped with H. Its top was annealed with the learned potential PET-MAD-S 1.6, and r²SCAN+rVV10 then chose among several forms. For this record DFT relaxed all but the 60 held atoms of the slab's 150 (Si₄₅N₆₀H₃₆O₉), in a periodic cell of 13.16 by 13.16 Å at 120° (1.50 nm²) that is 25 Å high. The cell's sides and the held atoms' places were set beforehand, with our DFT code, another plane-wave PAW code.", "dft": "Plane-wave PAW DFT in VASP 6.6.1, with a cutoff of 500 eV, the Γ point alone, Gaussian smearing of 0.01 eV and a dipole correction. Each gas is one molecule in a box, at the same cutoff. The PAW datasets are VASP's H_GW, N_GW_new, O_GW_new and Si, whose projectors are applied in real space on slabs. Structures were converged on r²SCAN+rVV10's own forces, to 0.03 eV/Å unless a doubt says otherwise, by our optimiser, in which a learned potential only chooses the next point. Each energy is then a single point from a fresh start, with its total moment held at a whole number. Where a closed shell on a slab had orbitals that polarise easily, or a narrow gap, a start with opposed moments was tried too, and a triplet if that won, if the gap was narrow or, in r²SCAN+rVV10, if one atom had filled and empty levels close together. A molecule with a small gap was tried at other total moments. Other methods began from r²SCAN+rVV10's moments, and on a slab kept an open shell's total. The lowest state is given, and that search can miss a lower one. The values in HSE06-D3(BJ), rev-vdW-DF2 and RPBE are such single points on r²SCAN+rVV10's structures, and not those methods' own minima or saddles. RPBE has no dispersion term, so can put a state that dispersion binds, as it does a large adsorbed molecule, far too high. Short launches in RPBE start each run, seed its spins, and print the charges of r²SCAN+rVV10's orbitals, which they then hold still. Their energies and forces, of which VASP can warn, aren't used. HSE06's exact exchange is on VASP's coarser grid (PRECFOCK = Fast), which by an estimate puts about 1% of such cases off by 0.02 to 0.05 eV, or over 10% of a small value.", "search": "Paths were searched with the potential PET-MAD (PET-MAD-S 1.6, learned from r²SCAN without spin), with D3(BJ) added. From 3 choices of reacting atoms it relaxed 165 poses with the bonds half made, tried to climb from 21 of them to saddles, and drove the bonds from 16 other starts, and found 21 paths, repeats included. 3 of the lowest paths were then tried in DFT. The record gives one that runs downhill from the gas if there is one, and otherwise the lowest, preferring those without side reactions. Each saddle has a negative curvature in DFT, and was followed down on both sides. A lower path, or another reaction altogether, may exist. Any barrier between the gas and the path's start wasn't searched for in DFT. Beside those counts, a second search from 28 new starts, with another learned potential, offered DFT two further paths. The lowest product was also sought by a second search, from new starts. Products were only sought at the bonds that have a relay nearby.", "clusters": "A value “on a cluster” is the slab's in HSE06-D3(BJ), plus the named method's less HSE06-D3(BJ)'s on H14N4O3Si3, which is cut from each structure around the reacting atoms, with H on its 9 cut bonds. A gas is its own cluster. Those runs are PySCF's, all-electron and scalar-relativistic (X2C), with density fitting and no counterpoise correction. The functionals are in x2c-TZVPPall with added diffuse functions, and the VV10 and rVV10 terms are evaluated on densities that were converged without them. CCSD(T) is on restricted Hartree–Fock orbitals in x2c-TZVPPall, with a frozen core, and without the empty natural orbitals that MP2 and HSE06 hardly fill. MP2 adds those orbitals and the step to x2c-QZVPPall with diffuse functions, without extrapolating. Whatever the cluster leaves out, such as most of a molecule's binding by dispersion, stays the hybrid's. As a test of the cut, the change from r²SCAN+rVV10 to HSE06-D3(BJ) in the barrier differs by 0.04 eV between cluster and slab, or 2% of that value. In six steps of deposition, ωB97M-V's values on a cluster lay a mean 0.07 eV (6%) from its values on the whole slab in our DFT code, mostly binding more, and 0.19 eV (25%) for one adsorption.", "zero_point_terms": "They are harmonic, from the vibrations of 14 atoms at and around the reacting bonds, with all the others held. DFT's are from central differences of 0.03 Å, which soften the turning of an X–H, so that a free H₂'s or HF's reads up to about 200i cm⁻¹. "}, "known_errors": ["Where 17 saddles from the same search were set against experiments, mostly for small molecules on silicon and metals, r²SCAN+rVV10's energy from the gas was off by 0.38 eV on average (70% of their mean size), and too low in 16. Against seven measured activation energies of eliminations from silanes, halodisilanes and germanes in the gas, r²SCAN+rVV10 with zero-point terms was off by 0.18 eV on average (8%), and missed our mark on the changes between like reactions (0.28 eV off, or about 100% of their mean size). On those molecules ωB97M-V (7%) and CCSD(T) (5%) met our marks. The highest step of one atom's removal didn't predict the measured activation energies of eight whole etches of Si and SiO₂, and missed our mark. Three of those, all by halogens or their atoms, had a stage for which no path to a stable product was found, and the other five were off by 0.8 eV on average (about 80%). These checks, and any counts of repeated searches, are from calculations in our DFT code, another code. The quickest 26 of 28 steps that were searched afresh in both codes had the same sort of outcome, though in one a search found only a part of the path. Their r²SCAN+rVV10 barriers and other energies differed by a mean 0.018 eV (under 2%), and by at most 0.05 eV but for two reaction energies (0.13 and 0.28 eV), whose searches probably found different products. The other 2 weren't compared.", "In a random 44 steps with a whole barrier, a harder search from another seed moved that by a mean 0.04 eV (3%), and lowered no highest saddle by over 0.05 eV, but in two it found only a barrier 0.3 or 0.5 eV (5 or 48%) higher. Of eight with a partial or stray path, it lowered one by 1.05 eV (75% of those barriers' mean). Of 11 with no barrier, it gave a saddle in one. ", "Energies are electronic ones, extrapolated to no smearing, with no zero-point, thermal or entropy terms and no spin–orbit coupling. They hold for this slab and coverage, and the slab's size wasn't varied for this case."], "reacting_bonds": {"mechanism_searched": "The reacting Si atom gains OH, and its N gains H. The proton goes by way of a neighbouring group of the surface, which takes it and gives up one of its own. The learned potential found no product in which those two stay apart, so they may keep a dative bond (···).", "site_and_mechanism": "by a relay", "bonds_to_form": ["Si85–O151", "O140–H152", "N99–H143"], "bonds_to_break": ["O151–H152", "O140–H143"], "bonds_free_to_break_or_stay": ["Si85–N99"]}, "outcome": "One saddle was found on the path.", "values": [{"quantity": "barrier", "definition": "The energy of the saddle less that of the adsorbed complex. The path itself starts 0.05 eV above the latter, and no barrier between those two was calculated.", "eV": {"r²SCAN+rVV10": 1.81, "CCSD(T) on a cluster": 1.99, "HSE06-D3(BJ)": 1.89, "rev-vdW-DF2": 1.71, "RPBE": 2.17, "ωB97M-V on a cluster": 1.96}, "agreement": "The slab's 3 methods with dispersion span 0.18 eV, or 10% of r²SCAN+rVV10's value.", "zero_point_term_to_add_eV": {"r²SCAN+rVV10": -0.05}}, {"quantity": "saddle's energy from the gas", "definition": "The energy of the saddle less that of the reactants apart. It's negative where the saddle lies below the gas's level.", "eV": {"r²SCAN+rVV10": 1.17, "CCSD(T) on a cluster": 1.44, "HSE06-D3(BJ)": 1.31, "rev-vdW-DF2": 1.13, "RPBE": 1.94, "ωB97M-V on a cluster": 1.38}, "agreement": "The slab's 3 methods with dispersion agree on the sign, and span 0.18 eV, or 15% of r²SCAN+rVV10's value. RPBE, without dispersion, has the same sign as r²SCAN+rVV10.", "zero_point_term_to_add_eV": {"r²SCAN+rVV10": 0.05}}, {"quantity": "reverse barrier", "definition": "The energy of the saddle less that of the path's end.", "eV": {"r²SCAN+rVV10": 0.28, "CCSD(T) on a cluster": 0.4, "HSE06-D3(BJ)": 0.29, "rev-vdW-DF2": 0.22, "RPBE": 0.28, "ωB97M-V on a cluster": 0.39}, "agreement": "The slab's 3 methods with dispersion span 0.07 eV, or 25% of r²SCAN+rVV10's value.", "zero_point_term_to_add_eV": {"r²SCAN+rVV10": -0.11}}, {"quantity": "adsorption energy", "definition": "The energy of the adsorbed complex less that of the reactants apart. It's negative where the gas binds, before it reacts. Only places near the reacting sites were searched.", "eV": {"r²SCAN+rVV10": -0.64, "CCSD(T) on a cluster": -0.55, "HSE06-D3(BJ)": -0.58, "rev-vdW-DF2": -0.58, "RPBE": -0.23, "ωB97M-V on a cluster": -0.58}, "agreement": "The slab's 3 methods with dispersion agree on the sign, and span 0.06 eV, or 9% of r²SCAN+rVV10's value. RPBE, without dispersion, has the same sign as r²SCAN+rVV10.", "zero_point_term_to_add_eV": {"r²SCAN+rVV10": 0.1}}, {"quantity": "reaction energy", "definition": "The energy of the path's end less that of the reactants apart. It's negative where the step releases energy. The product is the minimum in which this path ends, and may not be the lowest.", "eV": {"r²SCAN+rVV10": 0.89, "CCSD(T) on a cluster": 1.03, "HSE06-D3(BJ)": 1.02, "rev-vdW-DF2": 0.91, "RPBE": 1.66, "ωB97M-V on a cluster": 0.99}, "agreement": "The slab's 3 methods with dispersion agree on the sign, and span 0.13 eV, or 15% of r²SCAN+rVV10's value. RPBE, without dispersion, has the same sign as r²SCAN+rVV10.", "zero_point_term_to_add_eV": {"r²SCAN+rVV10": 0.16}}], "rate_constants": {"about": "log₁₀ of rates in s⁻¹ over one saddle at one site, by harmonic transition-state theory. Each takes its method's energies, and r²SCAN+rVV10's quantum vibrations of the atoms that the zero-point terms cover, with those under 50 cm⁻¹ raised to that. The spread is that of the methods with dispersion. It isn't the whole error, since tunnelling, other paths, anharmonic motion and the other atoms' entropy are left out. None is given where a barrier is too low for the theory, or from a molecule that the method binds by under 3kT. They haven't been checked against measurements, and aren't rates of growth or etching.", "tables": [{"of": "From the gas over the saddle. It's for a free site and an ideal gas at 1 Torr, and holds while adsorbed molecules mostly desorb again. None is given where they would mostly fill the site.", "rates": [{"celsius": 25, "log10_per_second": {"r²SCAN+rVV10": -18.6, "CCSD(T) on a cluster": -23.2, "HSE06-D3(BJ)": -21.0, "rev-vdW-DF2": -17.9, "RPBE": -31.6, "ωB97M-V on a cluster": -22.2}, "spread_in_decades": 5.3}, {"celsius": 250, "log10_per_second": {"r²SCAN+rVV10": -10.2, "CCSD(T) on a cluster": -12.8, "HSE06-D3(BJ)": -11.6, "rev-vdW-DF2": -9.8, "RPBE": -17.6, "ωB97M-V on a cluster": -12.2}, "spread_in_decades": 3.0}, {"celsius": 600, "log10_per_second": {"r²SCAN+rVV10": -5.7, "CCSD(T) on a cluster": -7.2, "HSE06-D3(BJ)": -6.5, "rev-vdW-DF2": -5.4, "RPBE": -10.1, "ωB97M-V on a cluster": -6.9}, "spread_in_decades": 1.8}]}, {"of": "From the adsorbed complex over the saddle. The molecule can desorb instead, so this doesn't rank gases by how readily they react.", "rates": [{"celsius": 25, "log10_per_second": {"r²SCAN+rVV10": -17.8, "CCSD(T) on a cluster": -20.9, "HSE06-D3(BJ)": -19.2, "rev-vdW-DF2": -16.2, "RPBE": -23.9, "ωB97M-V on a cluster": -20.5}, "spread_in_decades": 4.7}, {"celsius": 250, "log10_per_second": {"r²SCAN+rVV10": -5.3, "CCSD(T) on a cluster": -7.1, "HSE06-D3(BJ)": -6.1, "rev-vdW-DF2": -4.4, "RPBE": null, "ωB97M-V on a cluster": -6.9}, "spread_in_decades": 2.7}, {"celsius": 600, "log10_per_second": {"r²SCAN+rVV10": 1.2, "CCSD(T) on a cluster": 0.2, "HSE06-D3(BJ)": 0.7, "rev-vdW-DF2": 1.8, "RPBE": null, "ωB97M-V on a cluster": 0.3}, "spread_in_decades": 1.6}]}, {"of": "Backwards from the path's end over the saddle.", "rates": [{"celsius": 25, "log10_per_second": {"r²SCAN+rVV10": 9.8, "CCSD(T) on a cluster": 7.6, "HSE06-D3(BJ)": 9.6, "rev-vdW-DF2": 10.7, "RPBE": 9.8, "ωB97M-V on a cluster": 7.9}, "spread_in_decades": 3.1}, {"celsius": 250, "log10_per_second": {"r²SCAN+rVV10": 11.0, "CCSD(T) on a cluster": 9.8, "HSE06-D3(BJ)": 10.9, "rev-vdW-DF2": 11.5, "RPBE": 11.0, "ωB97M-V on a cluster": 9.9}, "spread_in_decades": 1.7}, {"celsius": 600, "log10_per_second": {"r²SCAN+rVV10": 11.6, "CCSD(T) on a cluster": 10.9, "HSE06-D3(BJ)": 11.6, "rev-vdW-DF2": 12.0, "RPBE": 11.6, "ωB97M-V on a cluster": 11.0}, "spread_in_decades": 1.1}]}]}, "notes": ["A separate search over sites and conformers found no product of this equation alone that lies more than 0.05 eV below this path's."], "states": {"about": "All of these are r²SCAN+rVV10's, unless a key names another method. An atom's number is its place in the cell, and a bonded neighbour is any atom within about 1.3 times the sum of the covalent radii, which at a saddle can be a mere contact. Energies count from the surface before the step, with any arriving gas far away. An imaginary wavenumber is from DFT's curvature along a direction that the optimiser's model gave, so its size is roughly a lower limit. Stiff vibrations are the harmonic ones above 1300 cm⁻¹, of the atoms around the reacting bonds alone. A slab's gap and edges are those of the whole thin slab at its k-points, surface states and underside included, so they aren't the material's own. Where a molecule has no bound empty level, its LUMO is a state of its box. The dipole is the whole cell's, and is positive where its positive end is on top. Bader's charges are from VASP's smooth valence density, in basins that critic2 found, and in tests lay up to 0.23 e from those of our DFT code (about 6% of Si's, and 10% of H's). ", "in_order": [{"state": "the surface before the step", "is": "a minimum", "lengths_Å": {"N99–H143": 2.0, "O140–H143": 0.97, "Si85–N99": 1.72}, "stiff_vibrations_per_cm": [3405, 3606, 3616], "bonded_neighbours_Å": {"Si85": "O133 1.63, N99 1.72, N94 1.72, N79 1.74", "N99": "H132 1.02, Si85 1.72, Si72 1.72", "O140": "H143 0.97, Si89 1.63", "H143": "O140 0.97"}, "bader_charges_e": {"Si85": 3.13, "N99": -2.0, "O140": -1.49, "H143": 0.67}, "gap_eV": {"r²SCAN+rVV10": 4.63, "HSE06-D3(BJ)": 5.02}, "band_edges_from_the_vacuum_eV": {"r²SCAN+rVV10": {"highest_filled": -6.62, "lowest_empty": -1.99}, "HSE06-D3(BJ)": {"highest_filled": -7.26, "lowest_empty": -2.24}}, "dipole_e_Å": -1.22, "angles_deg": {"Si85–N99–Si72": 127}}, {"state": "the arriving gas", "is": "a molecule of H₂O", "lengths_Å": {"O151–H152": 0.96}, "stiff_vibrations_per_cm": [1629, 3778, 3882], "bonded_neighbours_Å": {"O151": "H152 0.96, H153 0.96", "H152": "O151 0.96"}, "bader_charges_e": {"O151": -1.25, "H152": 0.62}, "homo_lumo_gap_eV": {"r²SCAN+rVV10": 7.19, "HSE06-D3(BJ)": 7.95}}, {"state": "the adsorbed complex", "is": "a minimum off the path, the lowest that was found with the gas whole, which may lie at another site", "energy_eV": -0.64, "lengths_Å": {"O151–H152": 0.96, "O151–H136": 1.74, "H153–O147": 1.8}, "stiff_vibrations_per_cm": [1629, 3374, 3447, 3489, 3625, 3826], "bonded_neighbours_Å": {"H136": "O133 0.98", "O147": "H150 1.00, Si93 1.65", "O151": "H152 0.96, H153 0.98", "H152": "O151 0.96", "H153": "O151 0.98"}, "bader_charges_e": {"H136": 0.69, "O147": -1.49, "O151": -1.32, "H152": 0.66, "H153": 0.68, "sum over the atoms from the gas": 0.02}, "gap_eV": {"r²SCAN+rVV10": 4.64, "HSE06-D3(BJ)": 5.02}, "dipole_e_Å": -0.73}, {"state": "the path's start", "is": "a minimum", "energy_eV": -0.59, "lengths_Å": {"Si85–O151": 3.73, "O140–H152": 2.26, "N99–H143": 1.8, "O151–H152": 0.97, "O140–H143": 0.99, "Si85–N99": 1.73}}, {"state": "the saddle", "is": "a saddle", "energy_eV": 1.17, "lengths_Å": {"Si85–O151": 1.91, "O140–H152": 1.36, "N99–H143": 1.07, "O151–H152": 1.1, "O140–H143": 1.56, "Si85–N99": 1.86}, "angles_deg": {"H152–O151–Si85": 125, "N99–Si85–O151": 78, "O151–H152–O140": 163, "H143–O140–H152": 66, "O140–H143–N99": 163, "Si85–N99–H143": 112}, "imaginary_wavenumber_per_cm": 277, "stiff_vibrations_per_cm": [1365, 1656, 1784, 2538, 3287, 3347, 3825], "bonded_neighbours_Å": {"Si85": "O133 1.69, O151 1.91, N79 1.79, N94 1.80, N99 1.86", "N99": "H132 1.03, H143 1.07, Si72 1.80, Si85 1.86", "O140": "Si89 1.60", "H143": "N99 1.07", "O151": "H153 0.98, H152 1.10, Si85 1.91", "H152": "O151 1.10"}, "bader_charges_e": {"Si85": 3.14, "N99": -1.86, "O140": -1.5, "H143": 0.55, "O151": -1.45, "H152": 0.67, "sum over the atoms from the gas": -0.11}, "gap_eV": {"r²SCAN+rVV10": 4.59, "HSE06-D3(BJ)": 4.99}, "dipole_e_Å": -1.17}, {"state": "the path's end", "is": "a minimum", "energy_eV": 0.89, "lengths_Å": {"Si85–O151": 1.77, "O140–H152": 0.99, "N99–H143": 1.03, "O151–H152": 1.79, "O140–H143": 1.83, "Si85–N99": 1.9}, "stiff_vibrations_per_cm": [1639, 3268, 3297, 3344, 3570, 3828], "bonded_neighbours_Å": {"Si85": "O133 1.71, O151 1.77, N79 1.80, N94 1.84, N99 1.90", "N99": "H132 1.02, H143 1.03, Si72 1.78, Si85 1.90", "O140": "H152 0.99, Si89 1.64", "H143": "N99 1.03", "O151": "H153 0.97, Si85 1.77", "H152": "O140 0.99"}, "bader_charges_e": {"Si85": 3.15, "N99": -1.8, "O140": -1.5, "H143": 0.52, "O151": -1.47, "H152": 0.69, "sum over the atoms from the gas": -0.15}, "gap_eV": {"r²SCAN+rVV10": 4.61, "HSE06-D3(BJ)": 5.02}, "dipole_e_Å": -1.08}]}, "structures": {"about": "Positions in Å of the reacting groups and the atoms that hold them, with the vacuum along +z. The minima and saddles are r²SCAN+rVV10's. The slab is periodic in its plane, so two bonded atoms may be printed a cell apart.", "the path's start": "Si72 -1.16 2.41 11.56; N79 1.95 1.39 11.55; Si85 1.54 2.21 13.03; Si89 -2.67 0.21 13.02; N94 2.19 3.81 13.11; N99 -0.17 2.42 12.99; H132 -0.44 3.19 13.61; O133 2.10 1.41 14.32; O140 -2.13 1.06 14.31; H143 -1.27 1.48 14.06; O151 0.37 0.00 15.80; H152 -0.56 0.25 15.71; H153 0.41 -0.93 15.54", "the saddle": "Si72 -1.21 2.45 11.50; N79 1.87 1.34 11.63; Si85 1.46 2.06 13.22; Si89 -2.62 0.22 13.06; N94 2.12 3.73 13.10; N99 -0.29 2.64 13.03; H132 -0.41 3.60 13.39; O133 2.56 1.65 14.43; O140 -1.92 1.01 14.26; H143 -0.97 2.10 13.67; O151 0.47 0.61 13.99; H152 -0.61 0.62 14.19; H153 0.93 -0.24 13.80", "the path's end": "Si72 -1.22 2.45 11.50; N79 1.89 1.34 11.62; Si85 1.47 1.99 13.25; Si89 -2.67 0.19 13.03; N94 2.12 3.71 13.12; N99 -0.30 2.66 13.02; H132 -0.41 3.62 13.36; O133 2.67 1.61 14.40; O140 -2.13 0.98 14.35; H143 -0.88 2.14 13.68; O151 0.49 0.69 13.94; H152 -1.20 0.71 14.54; H153 1.01 -0.12 13.92"}, "notes_on_the_results": {"doubts": ["The crystal's own narrow channels run straight through the slab, to its held back. Its lowest empty level lies at its back."]}, "run_times": ["search for the lowest product with the learned potential PET-MAD and D3(BJ), 3 runs (153 atoms): 700 to 1,107 s each on 16 vCPUs (AMD EPYC).", "search for the step's paths with the learned potential PET-MAD and D3(BJ) (153 atoms): 4,740 s on 16 vCPUs (AMD EPYC).", "starts for a second search with the learned potential PET-MAD and D3(BJ) (153 atoms): 940 s on 8 vCPUs (AMD EPYC).", "searches for saddles and their ends with a learned potential, and not DFT (153 atoms): 119 s on one shared H100.", "single points on a second search's paths with the learned potential PET-MAD and D3(BJ) (153 atoms): 167 s on 4 vCPUs (AMD EPYC).", "first guesses at the step's saddles with the learned potential PET-MAD and D3(BJ) (153 atoms): 757 s on 16 vCPUs (AMD EPYC).", "relaxations with a learned potential, and not DFT (153 atoms): 55 s on one shared H100.", "checks of the proposed structures with the learned potential PET-MAD and D3(BJ) (153 atoms): 28 s on 8 vCPUs (AMD EPYC).", "single points of a molecule or a capped cluster in HSE06-D3(BJ), ωB97M-V, r²SCAN+rVV10, in a triple-zeta basis, in PySCF, 5 runs (3 to 24 atoms): 12 to 305 s each on 8 vCPUs (AMD EPYC, Intel Xeon).", "CCSD(T) of a molecule or a capped cluster in a triple-zeta basis, with MP2 in a quadruple-zeta one, in PySCF, 4 runs (21 to 24 atoms): 736 to 1,946 s each on 16 vCPUs (AMD EPYC, Intel Xeon).", "CCSD(T) of a molecule or a capped cluster in a triple-zeta basis, with MP2 in a quadruple-zeta one, in PySCF (3 atoms): 6 s on 8 vCPUs (AMD EPYC)."]}